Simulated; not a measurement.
{"formula": "K3Np2O7", "space_group": "P-1", "property": "magnetic ordering temperature, exchange couplings and magnons", "method": {"name": "r²SCAN+U (U = 1 eV on Np) fit to collinear orders' energies, with a classical Monte Carlo", "program": "The DFT code and UppASD 6.0.2", "known_error": "Our tests had too few crystals with such spins to give its error."}, "notes": ["These values belong to the calculated collinear order, which may well not be the real one, and another order would have others.", "The couplings are from the energies of collinear orders, with the relaxed crystal held. 26 runs were made, in cells of up to 48 atoms. The k-meshes have 12 to 24 points.", "The Curie–Weiss temperature is much rougher than an ordering temperature, and can have the wrong sign where couplings compete.", "With a U the couplings and magnons may still be too strong. Classical spins order too low, which can hide that in the temperature.", "An element's sites are numbered as they come in the structure.", "The remaining notes are on the crystal's structure and ground state.", "The ground state's moments on neptunium are the spins alone, without the orbital moments that spin–orbit coupling brings. The real moments on neptunium, and their order, may be quite different, or they may vanish.", "With spin–orbit coupling a gap in r²SCAN+U is usually too narrow, so it needn't be nearer the real one than the gap without.", "r²SCAN+U can choose the wrong magnetic order, or give one to a crystal that really has none.", "With a U, an order of the f orbitals can distort a crystal far more than it really does."], "caution": "Some of these results are doubtful; see the notes after them.", "values": {"neel_temperature_K": null}, "structure": {"cell": {"a": 6.091, "b": 6.093, "c": 11.276, "alpha": 89.87, "beta": 74.49, "gamma": 89.97}, "sites": [["K", "2i", 0.0592, 0.2487, 0.3793], ["K", "2i", 0.2506, 0.2504, 0], ["K", "2i", 0.438, 0.2491, 0.6204], ["Np", "2i", 0.1526, 0.7503, 0.1946], ["Np", "2i", 0.3484, 0.7496, 0.8035], ["O", "2i", 0.0574, 0.7543, 0.371], ["O", "2i", 0.1042, 0.9897, 0.8106], ["O", "2i", 0.1065, 0.5102, 0.8096], ["O", "2i", 0.2518, 0.7471, 0.0085], ["O", "2i", 0.4117, 0.4907, 0.194], ["O", "2i", 0.414, 0.0115, 0.1927], ["O", "2i", 0.4339, 0.7511, 0.6232]], "relaxed_in": "r²SCAN+U (U = 1 eV on Np)", "starting_structure": "a calculated one from the Alexandria database"}, "ground_state": {"method": "r²SCAN+U", "program": "dft", "energy_above_hull_meV_per_atom": 32, "magnetic_order": "antiferromagnetic"}, "notes_on_the_results": {"notes": ["Because of the f moments of Np, none of the figures below is given as a value.", "They are fitted to E = −Σ J e·e over pairs of unit vectors, so a positive J favours parallel spins. There are 16 couplings, out to 7.3 Å, which take in those of longer bonds. Of the couplings, 10 are too small to tell from none, and taken as none. The fit has no separate term for 4 bonds within that reach, the shortest at 6.09 Å, so their couplings are either missing or taken in by others. The fit misses the energies by 0.18 meV per spin, where those energies span 14 meV per spin. With only 8 of the couplings it misses by 0.19, so the others may be standing in for something else, and the results are rough. The spins are Np2 1.0 and Np1 2.0 μB, by the orders' net moments. Spin–orbit coupling is left out, and the functional describes the f moments of Np badly, so what follows may be far from the truth.", "The chief couplings in meV, each with the first atom's number of such neighbours and how their spins lie: Np2–Np1 −10.6 (1 at 4.25 Å, opposed), +2.1 (1 at 4.31 Å, parallel), +0.8 (1 at 4.31 Å, parallel), +0.40 (1 at 4.31 Å, parallel); Np2–Np2 +0.40 (1 at 6.05 Å, opposed), −0.33 (2 at 6.09 Å, parallel).", "All of one atom's couplings add up to: Np2 +12.7, Np1 +13.8 meV. In such a sum each counts as positive where it favours this order. In the model, parallel spins lie 10 meV per spin above this order, with the structure held.", "Cooled in UppASD, the model ends in a spiral or canted state, 0.12 meV per spin below this order. That gain is 1.8% of the cooled state's energy. In that state the Np2–Np1 pairs at 4.31 Å that are parallel in this order have a mean cosine of +0.33, and the Np2–Np2 pairs at 6.09 Å that are parallel in this order have a mean cosine of −1.00. The gain is under twice what the fit misses its own energies by, so it doesn't show which state is really lower.", "In a classical Monte Carlo (UppASD) the cooled state orders at 5.7 K, against 52 K in mean field. That state isn't the collinear order that was calculated. Its couplings of over a twentieth of the strongest join the spins only into chains. The Monte Carlo's figure then rests on what little holds the order together, and on the shape of the sample that was simulated, so it isn't given as a value. Whether and where the real crystal orders would also depend on quantum fluctuations and on the anisotropy, which is left out. The Curie–Weiss temperature is −23 K for these classical spins.", "With the same couplings, quantum spins that all had one S would have mean-field and Curie–Weiss temperatures (S + 1)/S times as large as these classical ones. But the model's moments differ in size, and if the real spins do too, no such factor holds.", "The remaining notes are on the crystal's structure and ground state.", "The crystal's structure is within 0.1 Å of space group Cmcm.", "The crystal's relaxation began in space group I4/mmm with 12 atoms in the primitive cell, and didn't keep that symmetry."]}, "run_times": {"this_property": ["r²SCAN+U single point, 26 runs (spin-polarised): from 43 s (24 atoms, 24 k-points) to 21 min (48 atoms, 12 k-points) on 16 vCPUs, summing to 3.1 h.", "UppASD, classical Heisenberg Monte Carlo temperature scan with the model's ground state (4 spins and 11 couplings per cell, supercells of some thousands of spins): 72 s on 16 vCPUs (AMD EPYC).", "Together these used 49 vCPU-hours."]}}